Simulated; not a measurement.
{"formula": "TiPtGe", "space_group": "F-43m", "property": "band gap", "method": {"name": "HSE06, without phonons or spin–orbit coupling, but for the values that name the coupling", "program": "dft", "known_error": "In our tests on nine compounds of Pd, Pt or Ir without moments, none an oxide, fluoride or chloride, HSE06 missed the measured gap by 0.3 eV on average, either way."}, "notes": ["HSE06's band edges were sought on its k-mesh, at points where the ground state's bands lie at or near their edges, and where its own levels pointed to a narrower gap. So a place that symmetry doesn't fix is usually taken from those bands, and is only rough.", "The change that spin–orbit coupling makes to the gap is from HSE06 made self-consistent with it.", "Coordinates of k are in the reciprocal axes of the conventional cell."], "structure": {"cell": {"a": 5.947}, "sites": [["Ti", "4a", 0, 0, 0], ["Pt", "4c", 0.25, 0.25, 0.25], ["Ge", "4b", 0.5, 0.5, 0.5]], "relaxed_in": "r²SCAN", "starting_structure": "a calculated one from the Materials Project"}, "values": {"band_gap_eV": 1.63, "gap_type": "indirect", "valence_top_at": "Γ", "conduction_bottom_at": "X", "least_direct_gap_eV": 2.55, "least_direct_gap_at": "near k = (0.38, 0.38, 0)", "band_gap_with_spin_orbit_eV": 1.52, "least_direct_gap_with_spin_orbit_eV": 2.44}, "ground_state": {"method": "r²SCAN", "program": "dft", "energy_above_hull_meV_per_atom": 0, "band_gap_eV": 1.09, "band_gap_with_spin_orbit_eV": 0.96, "magnetic_order": "none"}, "run_times": {"this_property": ["HSE06 single point with band energies, 2 runs (3 atoms): 4 s (4×4×4 k-mesh, bands at 1 k-point) and 15 s (7×7×7 k-mesh, bands at 3 k-points) on 16 vCPUs (AMD EPYC).", "HSE06+SOC single point with band energies (3 atoms, 4×4×4 k-mesh, bands at 1 k-point): 11 s on 16 vCPUs (AMD EPYC).", "Together these used 8.0 vCPU-minutes."]}}